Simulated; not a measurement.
{"formula": "Hf2Fe5GaB2", "space_group": "Pbam", "property": "altermagnetism and spin splitting", "method": {"name": "r²SCAN", "program": "The DFT code and BoltzTraP2 26.3.1", "known_error": "Its classing of a given order agreed with a second analysis for all 137 antiferromagnets in our tests, and r²SCAN overstated the largest splitting by 40% in the one metal that we set against photoemission (Yang et al., arXiv:2405.12575)."}, "notes": ["In the calculated order, spins are parallel out to 2.48 Å, and opposed in all of the Fe1–Fe2 pairs at 2.53 Å and in none of the Fe2–Fe3 pairs at 2.59 Å. An element's sites are numbered as they come in the structure. The real crystal's pattern can be another.", "The remaining notes are on the crystal's structure and ground state.", "r²SCAN puts the magnetic metals Cr, Fe and Co too low in energy beside many of their compounds, so one that has been made can seem unstable, most of all where that element is among its competing phases.", "r²SCAN can give a metal moments that are too large, or that the real one lacks, and can choose the wrong order."], "caution": "Some of these results are doubtful; see the notes after them.", "values": {"is_altermagnet": true, "largest_spin_moment_within_a_sphere_μB": 1.89, "wave_type": "d", "mean_splitting_in_the_top_1_eV_of_filled_states_eV": 0.029, "mean_splitting_in_the_bottom_1_eV_of_empty_states_eV": 0.03, "largest_splitting_in_those_filled_states_eV": 0.211, "largest_spin_polarisation_of_a_current_percent": 18, "is_clearly_below_other_sorts_of_order": false, "best_other_order_less_best_altermagnet_meV_per_magnetic_atom": null}, "structure": {"cell": {"a": 8.508, "b": 8.865, "c": 3.132}, "sites": [["Hf", "4g", 0.1888, 0.1618, 0], ["Fe", "2b", 0, 0, 0.5], ["Fe", "4h", 0.0484, 0.7181, 0.5], ["Fe", "4h", 0.2216, 0.4179, 0.5], ["Ga", "2c", 0, 0.5, 0], ["B", "4g", 0.1115, 0.8738, 0]], "relaxed_in": "r²SCAN", "starting_structure": "a calculated one from the Alexandria database"}, "ground_state": {"method": "r²SCAN", "program": "dft", "energy_above_hull_meV_per_atom": 157, "magnetic_order": "antiferromagnetic", "kind_of_order_is_decided_in_this_method": false}, "notes_on_the_results": {"notes": ["Those differ slightly, which adds to the error of any difference between the runs, and can by itself fail a check.", "It is an altermagnet, of d-wave type. No translation or inversion takes one spin's atoms to the other's, but a twofold screw rotation does. So the two spins' bands are split, with a sign that changes across two surfaces through Γ. Of the orders that were searched, the best that isn't an altermagnet came out no higher than it. That compares the best order of each sort on the structure and k-points of the search's rougher runs, and so leaves out what each gains by relaxing. An order that alternates from cell to cell is no altermagnet. For each of the 7 distinct ways to double the cell, the one that is most like this order was also run, with no atom moved from this order's own relaxed structure. The lowest of those, which alternates across the (010) planes, lies 17 meV per Fe higher.", "The splittings leave out spin–orbit coupling, and are between each band and the same band of the other spin at its k-point. A mean splitting is over a mesh of 1,009 k-points that is skewed to keep off the planes where symmetry allows no splitting. The largest splitting found in the top 1 eV of the filled states is 0.21 eV, between −0.23 and −0.02 eV from the Fermi level, at a point near k = (0.34, 0.1, 0.39). Bands are paired in order of energy, which understates a splitting where they cross. By BoltzTraP2, at 300 K and with one relaxation time for both spins, a current is polarised by up to 18%, one way along [1 1 0] and the other way along [1 −1 0]. Here k is in the reciprocal axes of the conventional cell.", "Its class and wave type belong to the distorted crystal, and can be others in space group P4/mbm, with which the relaxation began.", "The remaining notes are on the crystal's structure and ground state.", "The crystal's relaxation began in space group P4/mbm with 20 atoms in the primitive cell, and didn't keep that symmetry.", "The magnetic order is undecided, since the lowest states are too close to rank with confidence.", "Against the structure on which the magnetic orders were first compared, the lowest one's relaxation strains the crystal by up to 3.0% and shifts atoms by up to 0.16 Å."]}, "run_times": {"this_property": ["r²SCAN single point with band energies, 2 runs (20 atoms, 352 k-points, bands at 252 k-points, spin-polarised): 2.2 to 2.3 min each on 16 vCPUs (Intel Xeon).", "BoltzTraP2, band interpolation and Boltzmann transport for one spin (20 atoms, 11 bands, 248 irreducible k-points): 2 s on 16 vCPUs (AMD EPYC).", "r²SCAN single point, 6 runs (spin-polarised): from 45 s (20 atoms, 192 k-points) to 2.3 min (40 atoms, 96 k-points) on 16 vCPUs (Intel Xeon), summing to 9.1 min.", "r²SCAN single point, with its SCF unconverged, 2 runs (40 atoms, 96 k-points, spin-polarised): 12 to 16 min each on 16 vCPUs (Intel Xeon).", "r²SCAN single point, 2 runs (40 atoms, 96 k-points, spin-polarised): 37 to 94 min each on 32 vCPUs (Intel Xeon).", "Together these used 81 vCPU-hours."]}}